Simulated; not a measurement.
{"formula": "Ni2InSnO6", "space_group": "R3", "property": "Mössbauer parameters", "of": {"nucleus": "119Sn"}, "method": {"name": "r²SCAN", "program": "dft", "known_error": "In our tests its isomer shifts missed 27 measured ones by 0.12 mm/s on average, and its splittings were typically a quarter off, and too large for tin(II)."}, "notes": ["The parameters are for atoms at rest. Velocities are for the γ ray of 23.87 keV. They are calculated without the U, on the structure and in the magnetic order that r²SCAN+U gave. The splitting has the sign of eQVzz, for the excited level's tabulated quadrupole moment Q of −132 mb (Stone, IAEA, INDC(NDS)-0833, 2021).", "The hyperfine field rests on the calculated magnetic order, leaves out its orbital and dipolar parts, and isn't given as a value. At Sb in Pd₂MnSb it was 15% too large (Phys. Rev. C 13, OSTI 7362589).", "The isomer shift is against CaSnO₃ or SnO₂, from the density at the nucleus by a straight line that is fitted to the measured shifts of 27 sites. How well it ranks similar crystals hasn't been tested.", "Spin–orbit coupling is left out, which can move the gradients at and beside In and Sn. In our tests it moved some heavy elements' by next to nothing, and Bi's in Bi₂Se₃ by over half.", "The gradients are those of the magnetic state, whose order, uneven filling of the orbitals or slight distortion can give a site a gradient or an asymmetry that the structure's symmetry forbids.", "The remaining notes are on the crystal's structure and ground state.", "r²SCAN+U can choose the wrong magnetic order, or give one to a crystal that really has none."], "caution": "The crystal's structure or ground state is in some doubt; see the notes after the results.", "structure": {"cell": {"a": 5.208, "c": 13.928}, "sites": [["Ni", "3a", 0, 0, 0], ["Ni", "3a", 0, 0, 0.4967], ["In", "3a", 0, 0, 0.2083], ["Sn", "3a", 0, 0, 0.7015], ["O", "9b", 0.0148, 0.3119, 0.0931], ["O", "9b", 0.0238, 0.6353, 0.263]], "relaxed_in": "r²SCAN+U (U = 2.4 eV on Ni)", "starting_structure": "a calculated one from the Alexandria database"}, "values": {"sites": {"Sn": {"isomer_shift_mm_per_s": 0.3, "quadrupole_splitting_mm_per_s": -0.4, "Vzz_1e21_V_per_m2": 4.8, "asymmetry": 0, "Vzz_axis": "along c", "contact_hyperfine_field_T": null}}}, "ground_state": {"method": "r²SCAN+U", "program": "dft", "energy_above_hull_meV_per_atom": 54, "magnetic_order": "ferromagnetic", "kind_of_order_is_decided_in_this_method": false}, "notes_on_the_results": {"notes": ["At Sn the calculation gives a contact hyperfine field of +0.4 T, counted as positive along the crystal's net spin moment.", "By Löwdin's projections, Sn's valence shell holds 0.86 s and 1.48 p electrons, of which the p orbital along the axis of Vzz holds 0.48 electrons, and the two across it 0.50 each on average. These counts move charge from anions to cations, so they compare only between sites with like neighbours, and to about 0.03 electron. In our tests an imbalance of under 0.2 electron followed the gradient poorly. In a few test crystals an s electron was worth about +3.6 mm/s of shift, and a p electron −0.4.", "The remaining notes are on the crystal's structure and ground state.", "The magnetic order is undecided, since the lowest states are too close to rank with confidence.", "The gap depends on the order: in r²SCAN+U and on the same k-points, another state, with opposed spins and no net moment, has a gap of 0.50 eV.", "The Ni ions lie on a symmetry axis and, by a rough count from the net moment, may have their d level partly filled, and no run started from a Jahn–Teller distortion that alternates from ion to ion. So r²SCAN+U could have missed a gap that needs such a distortion, or an order of the orbitals or charges.", "The electrons with a U may settle in several states, and this is the lowest that a search found in this cell.", "The crystal comes out as a metal with its U, which suits insulators: a U favours moments, and an order of charges or orbitals that would open a gap can be missed."]}, "run_times": {"this_property": ["r²SCAN single point (10 atoms, 98 k-points, spin-polarised): 23 s on 4 vCPUs (AMD EPYC).", "r²SCAN single point, 2 runs (10 atoms, 10×10×10 k-mesh, spin-polarised): 45 to 51 s each on 16 vCPUs (AMD EPYC).", "r²SCAN single point with electric field gradients, 2 runs (10 atoms, spin-polarised): 79 s (12×12×12 k-mesh) and 2.1 min (3,584 k-points) on 16 vCPUs (AMD EPYC).", "Together these used 82 vCPU-minutes."]}}